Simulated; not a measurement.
{"material": "amorphous Si₇₇Y₂₃ oxynitride with 52% N", "family": "silicate glasses and oxynitrides", "design": {"base": "Si", "second": "Y", "second_percent": 23, "third": null, "third_percent": 0, "fourth": null, "fourth_percent": 0, "nitrogen": 52}, "nominal_atomic_percent": {"N": 31.17, "O": 28.77, "Si": 30.85, "Y": 9.21}, "method": "One cell of this glass, which learned potentials quenched from the melt and DFT then relaxed. One cell's values scatter about the glass's. Springs kept the hot anions from pairing. So fast a quench leaves more disorder than a real glass has, and the composition may really crystallise or unmix. VASP then calculated the cells in r²SCAN+rVV10 at one k-point, without spin. A cell counts as relaxed if no force is over 0.15 eV/Å. A learned potential proposes how the ions follow a strain or a field, and directions in which it slides are pinned. That can leave one cell's modulus a fifth too high. The moduli are Voigt's averages, an upper bound. Neighbours are counted within 1.32 times the cation's usual distance to its three nearest anions, and their means are over the cations. The mean bond length averages each kind of bond's median. The formation energy is from the elements' crystals and molecules, whose runs had their own cutoff and k-meshes, with no correction. The electrons' responses are plain r²SCAN's. The spectrum is of independent electrons on a finer mesh, with the empty bands raised by HSE06's shift. Tauc's line is fitted where α is 30,000 to 200,000 per cm, and no gap is given where it ends well below the cells' lowest transitions. The index is at 633 nm, from ε∞ in a finite field, with that spectrum's dispersion.", "check_against_measurements": {"summary": "Against measurements on dense films and bulk glasses of oxides and oxynitrides, this method's mean error, and its root-mean-square error in a change, were: density 1% low and 5% (45 cases); Young's modulus 18% low and 21% (29 cases); index 1% high and 3% (34 cases); dielectric constant κ 3% low and 37% (76 cases); Tauc gap 13% low and 23% (31 cases, and 1 with no value). Over amorphous materials of all sorts, they were 1% high and 2% for 50 bond lengths, and 1% high and 13% for 53 coordination numbers. No formation energy or thermal conductivity was compared.", "properties": {"density": {"bar": "met", "least_change_taken_as_resolved": "12%"}, "Young's modulus": {"bar": "missed, with an error in a change of 21% (23% among films), against a bar of 11% and 64% for predicting no change", "least_change_taken_as_resolved": "26%"}, "refractive index": {"bar": "missed, with an error in a change of 4.1% among films, against a bar of 3.5% and 19% for predicting no change", "least_change_taken_as_resolved": "7%"}, "dielectric constant κ": {"bar": "missed, with an error in a change of 37% (45% among films), against a bar of 15% and 90% for predicting no change", "least_change_taken_as_resolved": "45%"}, "Tauc gap": {"bar": "missed, with an error in a change of 23%, against a bar of 9% and 39% for predicting no change", "least_change_taken_as_resolved": "26%"}, "mean bond length": {"bar": "missed, with an error in a change of 2.7% among films, against a bar of 2% and 22% for predicting no change", "least_change_taken_as_resolved": "4%"}, "mean coordination number": {"bar": "missed, with an error in a change of 13% (15% among films), against a bar of 10% and 69% for predicting no change", "least_change_taken_as_resolved": "17%"}}}, "atoms_in_the_cell": {"N": 32, "O": 29, "Si": 31, "Y": 10}, "density_g_per_cm3": 3.498, "youngs_modulus_gpa": 158.324, "mean_coordination": 4.537, "mean_bond_length_angstrom": 1.929, "formation_energy_ev_per_atom": -2.121, "static_dielectric_constant": 9.949, "refractive_index": 1.921, "tauc_gap_ev": 4.537, "bulk_modulus_gpa": 99.866, "shear_modulus_gpa": 64.059, "electronic_dielectric_constant": 3.585, "hse06_gap_between_levels_at_gamma_ev": 4.192, "failures": [], "structure_from_the_learned_potential": {"cubic_cell_side_angstrom": 10.836, "positions_angstrom": {"N": [[2.834, 0.755, 6.672], [10.25, 7.68, 1.288], [6.702, 4.067, 5.779], [6.75, 0.29, 9.644], [10.589, 4.539, 6.704], [5.548, 2.547, 10.579], [7.813, 6.906, 2.825], [5.523, 7.722, 7.49], [8.419, 5.167, 0.091], [7.542, 8.37, 5.44], [2.261, 6.423, 5.233], [10.834, 3.783, 9.547], [0.978, 6.064, 8.333], [5.108, 1.818, 2.427], [1.999, 7.178, 0.352], [2.314, 1.376, 3.495], [9.554, 8.861, 3.748], [4.961, 1.434, 5.091], [10.534, 6.243, 3.6], [0.975, 10.046, 8.102], [8.419, 3.801, 8.434], [0.537, 1.872, 5.741], [10.499, 4.121, 1.528], [8.897, 2.331, 0.102], [9.691, 9.324, 9.804], [9.088, 6.601, 8.593], [4.318, 4.618, 4.007], [1.819, 5.038, 3.026], [8.637, 2.422, 5.95], [4.473, 7.098, 9.977], [9.696, 1.226, 8.499], [0.864, 9.764, 1.129]], "O": [[2.832, 8.885, 6.779], [6.101, 10.017, 1.483], [4.227, 6.025, 1.739], [2.59, 3.487, 5.602], [10.111, 7.486, 6.254], [7.681, 3.625, 2.17], [10.605, 0.611, 3.337], [4.269, 5.385, 6.36], [5.566, 8.384, 3.588], [10.293, 3.607, 4.121], [7.961, 0.565, 3.423], [1.217, 10.162, 5.135], [1.867, 3.018, 7.929], [4.612, 1.316, 8.177], [5.756, 10.247, 6.656], [6.504, 5.494, 8.982], [4.072, 10.306, 3.376], [4.122, 8.549, 1.352], [1.808, 7.887, 2.997], [7.077, 7.85, 9.832], [3.5, 3.681, 1.356], [0.643, 0.735, 10.207], [7.904, 9.091, 7.831], [3.126, 1.37, 0.453], [6.687, 2.182, 7.727], [3.474, 9.784, 9.514], [9.067, 10.269, 1.496], [5.958, 6.454, 4.831], [9.487, 10.177, 6.001]], "Si": [[3.077, 4.943, 5.249], [10.119, 9.321, 0.643], [10.158, 3.13, 5.678], [6.613, 8.79, 6.836], [4.377, 2.328, 0.958], [0.088, 4.62, 3.036], [4.993, 9.4, 2.452], [6.905, 7.544, 4.088], [4.625, 0.748, 6.578], [1.196, 8.174, 1.497], [1.019, 0.809, 4.433], [8.549, 8.215, 9.076], [10.611, 10.774, 9.062], [2.002, 2.279, 6.459], [0.752, 4.294, 8.149], [3.436, 4.751, 2.545], [1.377, 6.549, 3.822], [8.117, 5.23, 9.242], [5.783, 6.935, 8.956], [5.481, 4.985, 5.29], [5.944, 1.67, 9.172], [9.255, 10.48, 3.158], [9.276, 8.709, 5.461], [1.811, 10.15, 6.646], [3.674, 7.126, 0.614], [10.375, 6.239, 7.314], [9.479, 7.372, 2.829], [9.519, 2.681, 9.381], [7.621, 3.341, 6.978], [4.034, 1.136, 3.633], [8.933, 3.73, 1.015]], "Y": [[6.873, 2.369, 4.123], [0.057, 5.721, 10.664], [2.595, 0.839, 9.203], [2.308, 8.094, 8.868], [4.059, 7.707, 5.547], [8.173, 0.504, 7.221], [5.426, 9.495, 10.265], [6.688, 5.46, 1.417], [1.125, 1.204, 1.447], [7.195, 1.104, 0.954]]}}, "structure_relaxed_by_dft": {"cubic_cell_side_angstrom": 10.825, "positions_angstrom": {"N": [[2.828, 0.75, 6.664], [10.238, 7.674, 1.288], [6.703, 4.072, 5.784], [6.742, 0.288, 9.633], [10.584, 4.517, 6.704], [5.529, 2.559, 10.553], [7.803, 6.911, 2.807], [5.507, 7.72, 7.497], [8.399, 5.154, 0.095], [7.528, 8.382, 5.429], [2.255, 6.423, 5.242], [0.009, 3.763, 9.548], [0.978, 6.05, 8.32], [5.1, 1.819, 2.414], [1.992, 7.152, 0.358], [2.31, 1.387, 3.479], [9.547, 8.862, 3.749], [4.954, 1.438, 5.082], [10.524, 6.238, 3.593], [0.969, 10.025, 8.086], [8.431, 3.795, 8.425], [0.54, 1.862, 5.737], [10.479, 4.12, 1.525], [8.887, 2.322, 0.106], [9.682, 9.306, 9.793], [9.089, 6.584, 8.591], [4.321, 4.614, 4.023], [1.822, 5.035, 3.029], [8.626, 2.417, 5.94], [4.48, 7.064, 9.983], [9.674, 1.215, 8.48], [0.874, 9.759, 1.125]], "O": [[2.833, 8.879, 6.764], [6.098, 9.992, 1.482], [4.239, 6.027, 1.758], [2.586, 3.488, 5.602], [10.093, 7.472, 6.248], [7.655, 3.634, 2.168], [10.589, 0.622, 3.326], [4.267, 5.398, 6.369], [5.535, 8.353, 3.573], [10.29, 3.594, 4.111], [7.949, 0.57, 3.424], [1.225, 10.15, 5.11], [1.877, 3.011, 7.928], [4.607, 1.314, 8.165], [5.744, 10.235, 6.651], [6.501, 5.478, 8.947], [4.061, 10.298, 3.379], [4.097, 8.545, 1.34], [1.814, 7.884, 3.001], [7.076, 7.827, 9.832], [3.504, 3.69, 1.355], [0.63, 0.734, 10.19], [7.9, 9.069, 7.825], [3.111, 1.379, 0.451], [6.683, 2.187, 7.724], [3.474, 9.773, 9.5], [9.063, 10.263, 1.49], [5.978, 6.454, 4.846], [9.504, 10.166, 6.022]], "Si": [[3.071, 4.946, 5.262], [10.118, 9.315, 0.641], [10.148, 3.117, 5.667], [6.599, 8.78, 6.836], [4.372, 2.333, 0.948], [0.091, 4.617, 3.03], [4.972, 9.388, 2.444], [6.899, 7.548, 4.076], [4.617, 0.747, 6.566], [1.202, 8.171, 1.499], [1.019, 0.812, 4.415], [8.546, 8.196, 9.07], [10.592, 10.754, 9.044], [2.002, 2.273, 6.454], [0.761, 4.283, 8.149], [3.44, 4.745, 2.558], [1.374, 6.545, 3.828], [8.111, 5.219, 9.234], [5.775, 6.915, 8.948], [5.481, 4.992, 5.303], [5.935, 1.673, 9.158], [9.245, 10.47, 3.154], [9.267, 8.708, 5.46], [1.801, 10.139, 6.629], [3.667, 7.108, 0.618], [10.367, 6.22, 7.303], [9.471, 7.372, 2.83], [9.517, 2.662, 9.373], [7.622, 3.339, 6.977], [4.029, 1.143, 3.622], [8.916, 3.723, 1.015]], "Y": [[6.872, 2.379, 4.11], [0.049, 5.719, 10.658], [2.591, 0.841, 9.189], [2.314, 8.08, 8.848], [4.051, 7.718, 5.52], [8.15, 0.494, 7.201], [5.428, 9.475, 10.243], [6.67, 5.468, 1.421], [1.105, 1.234, 1.426], [7.179, 1.101, 0.952]]}}, "run_times": ["melt and quench on the learned potential PET-MAD-S 1.6 (with VASP's single points, to correct its pressure), 6 runs (100 to 102 atoms): 7,463 to 8,104 s each on 4 vCPUs (AMD EPYC).", "r²SCAN+rVV10 relaxation in VASP, 6 runs (100 to 102 atoms): 206 to 487 s each on 16 vCPUs (AMD EPYC, Intel Xeon).", "r²SCAN response to a field in VASP, 4 runs (100 to 102 atoms): 815 to 2,132 s each on 16 vCPUs (AMD EPYC).", "r²SCAN+rVV10 force constants in VASP, 4 runs (100 to 102 atoms): 329 to 864 s each on 16 vCPUs (AMD EPYC, Intel Xeon).", "r²SCAN+rVV10 elastic constants in VASP, 6 runs (100 to 102 atoms): 511 to 2,420 s each on 16 vCPUs (AMD EPYC, Intel Xeon).", "HSE06 levels in VASP, 4 runs (100 to 102 atoms): 137 to 257 s each on 16 vCPUs (AMD EPYC, Intel Xeon).", "r²SCAN optical spectrum in VASP, 4 runs (100 to 102 atoms): 330 to 793 s each on 16 vCPUs (AMD EPYC, Intel Xeon)."]}